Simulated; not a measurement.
{"formula": "Sb2Se3", "space_group": "Pnma", "property": "a dopant's or impurity's charge states, levels and formation energy", "of": {"defect": "Zr on Sb's site", "site": ["Sb", "4c", 0.3552, 0.25, 0.9615]}, "series": ["Guests on Sb's site in Sb2Se3 (Pnma)", "Zr on Sb's site in different crystals"], "results": {"r²SCAN+rVV10": {"method": {"name": "r²SCAN+rVV10 supercell at one k-point, searched from several starting structures in PBEsol, corrected for its size, and set against HSE06's band edges, with the energies of the states that are stable or nearly so from a larger supercell of 120 atoms at four k-points", "program": "VASP 6.6.1 for the supercells and the alignment of the band edges, and our DFT code for the host's permittivities, gap in HSE06 and competing phases, with our own scripts for the search, the relaxations and the size correction", "known_error": "As it's run here, against 33 measured levels of 4d and 5d metals on a site (21 in Si or Ge), this method was 0.18 eV off on average, or 14% of the gap (35% at worst), and mostly too high, where guessing mid-gap is 26% off. Any that it didn't find in the gap (5) count as at its edge. That passed our mark. As it's run here, 16 levels of single donors were 0.12 eV from measured ones on average, or 39% of their mean depth. It gave no value for 4 more, which may be the harder ones. The tests of the method as it's run here weren't blind: the calculation, and our rules for which values count, were refined after results on those cases had been seen, though nothing was fitted to them. With earlier builds and no larger supercell, a blind test missed our pass mark on 20 donors, whose depths were 0.15 eV from measured ones on average (75% of the mean depth). Formation energies were checked only for 8 interstitial 3d metals in Si, and were 0.43 eV (16%) from measured ones on average, and mostly too low.", "formation_energies": "They are VASP's, all lowered by 0.01 eV, which is our DFT code's difference from it on single points at a charge of +1, each with its own elements. That is because VASP's PAW files here are lighter."}, "values": {"host_band_gap_in_HSE06_eV": 1.41, "stable_charges": [1, -1], "transition_levels": [{"charges": "+1/-1", "above_valence_band_eV": 1.11, "below_conduction_band_eV": 0.3}], "formation_energy_with_fermi_level_at_valence_band_top_eV": {"+1": -0.05, "-1": 2.17}, "formation_energy_with_fermi_level_in_mid_gap_eV": 0.66, "growth_for_these_energies": {"favours_the_defect": "most", "chemical_potentials_from_elements_at_0_K_eV": {"Zr": -3.76, "Sb": 0.0}, "in_equilibrium_with": ["elemental Sb", "solid ZrSe₂ from the Materials Project"]}}, "bader_charges": {"method": "Bader's partition of r²SCAN+rVV10's density in our DFT code, on VASP's structures and spins, in units of e. They are usually much smaller than formal charges.", "by_the_cell's_charge": {"+1": {"guest": 2.02, "atom_that_it_replaces": 1.0, "nearest_neighbours": [{"element": "Se", "count": 7, "mean_charge": -0.77, "in_the_perfect_crystal": -0.67}]}, "−1": {"guest": 2.0, "atom_that_it_replaces": 1.0, "nearest_neighbours": [{"element": "Se", "count": 7, "mean_charge": -0.79, "in_the_perfect_crystal": -0.67}]}}}, "second_code": {"method": "Our DFT code repeated the stable states in r²SCAN+rVV10 as single points on VASP's structures and spins, with its own PAW files and its own energies of the elements. It then searched each for a lower electronic state, with the spin free and the atoms held. The structures, the band edges, any change in a larger supercell and any hydrogen-like estimate are taken from the first calculation, so those aren't checked.", "levels_above_valence_band": {"(+1/−1)": {"VASP_eV": 1.11, "dft_eV": 1.12, "difference_as_percent_of_the_gap": 0.8}}, "formation_energy_from_the_elements_in_mid_gap": {"VASP_eV": -3.09, "dft_eV": -3.1, "difference_as_percent": -0.4}, "search_by_charge": {"+1": "It found no state more than 0.05 eV lower.", "−1": "It found no state more than 0.05 eV lower."}}}, "HSE06": {"method": {"name": "HSE06 supercell at one k-point, with the atoms relaxed from where r²SCAN+rVV10 left them after a search in PBEsol, and corrected for its size, with r²SCAN+rVV10's changes of energy in a larger supercell of 120 atoms at four k-points", "program": "Our DFT code, after the semilocal runs in VASP 6.6.1, with our own scripts for the search, the relaxations and the size correction", "known_error": "As it's run here, against 33 measured levels of 4d and 5d metals on a site (21 in Si or Ge), this method was 0.12 eV off on average, or 10% of the gap (32% at worst), and mostly too high, where guessing mid-gap is 26% off. Any that it didn't find in the gap (6) count as at its edge. That passed our mark. As it's run here, 19 levels of single donors were 0.10 eV from measured ones on average, or 32% of their mean depth. It gave no value for 1 more, which may be the harder ones. The tests of the method as it's run here weren't blind: the calculation, and our rules for which values count, were refined after results on those cases had been seen, though nothing was fitted to them. With an earlier build of VASP, no larger supercell and the atoms held, a blind test missed our pass mark on 20 donors, whose depths were 0.13 eV from measured ones on average (59% of the mean depth)."}, "values": {"host_band_gap_eV": 1.44, "stable_charges": [1, -1], "transition_levels": [{"charges": "+1/-1", "above_valence_band_eV": 1.16, "below_conduction_band_eV": 0.29}]}}, "DD-RSH-CAM": {"method": {"name": "DD-RSH-CAM supercell at one k-point, with the atoms relaxed from where r²SCAN+rVV10 left them after a search in PBEsol, and corrected for its size, with r²SCAN+rVV10's changes of energy in a larger supercell of 120 atoms at four k-points", "program": "Our DFT code, after the semilocal runs in VASP 6.6.1, with our own scripts for the search, the relaxations and the size correction", "known_error": "As it's run here, against 31 measured levels of 4d and 5d metals on a site (21 in Si or Ge), this method was 0.17 eV off on average, or 13% of the gap (32% at worst), and mostly too high, where guessing mid-gap is 25% off. Any that it didn't find in the gap (6) count as at its edge. That passed our mark. It gave no value for 2 more. As it's run here, 20 levels of single donors were 0.15 eV from measured ones on average, or 50% of their mean depth, and mostly too deep. The tests of the method as it's run here weren't blind: the calculation, and our rules for which values count, were refined after results on those cases had been seen, though nothing was fitted to them. With an earlier build of VASP, no larger supercell and the atoms held, a blind test missed our pass mark on 17 donors, whose depths were 0.19 eV from measured ones on average (79% of the mean depth)."}, "values": {"host_band_gap_eV": 1.37, "stable_charges": [1, -1], "transition_levels": [{"charges": "+1/-1", "above_valence_band_eV": 1.11, "below_conduction_band_eV": 0.26}]}}}, "agreement": "The functionals r²SCAN+rVV10, HSE06 and DD-RSH-CAM agree that this defect can turn positive (a donor level) or negative (an acceptor level), and that it is stable at a charge of +1 and −1. A level counts here however deep it is, and needn't dope the crystal. The one level that can be compared is (+1/−1): r²SCAN+rVV10, HSE06 and DD-RSH-CAM put it 79%, 81% and 81% of the way up their gaps, and differ by 2% of the gap. These results aren't independent: the hybrids start from r²SCAN+rVV10's structures and spins, or from each other's, and try no other charge, and r²SCAN+rVV10 takes HSE06's band edges.", "formation_energy_from_the_elements_in_mid_gap": {"about": "The guest comes from its element at 0 K, and any atom that it replaces returns to its own, so no compound limits their chemical potentials. The Fermi level is in the middle of HSE06's gap, and each method has its own lowest charge there. The elements have r²SCAN's structures and magnetic orders in each method, but for weak moments and moves worth under 0.05 eV, and any change that r²SCAN found in a larger supercell is added in each. Unless it's noted otherwise, the r²SCAN and rev-vdW-DF2 values are VASP's, shifted by our DFT code's difference from it on single points in r²SCAN. The HSE06 value comes from the same code and supercells as its levels, with no dispersion forces. The rev-vdW-DF2 value comes from single points in VASP on r²SCAN's structures and spins, at each charge within 0.5 eV of the lowest in r²SCAN. HSE06's and rev-vdW-DF2's formation energies haven't been checked against measurements. HSE06's value rests on elemental Zr, and a hybrid is poorly suited to a metal with partly filled d bands.", "r²SCAN+rVV10": {"program": "VASP, shifted towards our DFT code", "charge": 1, "energy_eV": -3.1}, "HSE06": {"program": "our DFT code", "charge": 1, "energy_eV": -3.18, "by_charge_with_fermi_level_at_valence_band_top_eV": {"+1": -3.9, "−1": -1.59}}, "rev-vdW-DF2": {"program": "VASP, shifted towards our DFT code", "charge": 1, "energy_eV": -2.67}, "agreement": {"on_the_sign": "they agree", "spread_eV": 0.51, "spread_as_percent_of_the_mean_size": 17}}, "explaining_quantities": {"about": "These are for the first supercell, and the charges that came out stable, except those whose energy is only an estimate. Each functional relaxes from the last one's structure, and stops once it's predicted to gain under 8 meV more (16 in r²SCAN, after its first step), so distances may be a few hundredths of an Å off its own minimum, or still the last one's. One k-point can split bonds that should be equal, by as much as 6% for a soft centre in a narrow gap, and so a splitting of that size doesn't show a real distortion. A guest's move off its site may be false too. Orbitals are Kohn–Sham ones at the supercell's one k-point, which misses the band edges, and count from that functional's own valence-band top with no correction for the cell's charge, so they aren't transition levels. The nearest atoms needn't all be bonded.", "host_band_edges_on_r²SCAN+rVV10's_structure_with_the_mean_potentials_aligned": {"r²SCAN+rVV10": {"valence_band_top_eV": 0.0, "conduction_band_bottom_eV": 1.09}, "HSE06": {"valence_band_top_eV": -0.21, "conduction_band_bottom_eV": 1.21}}, "host_static_permittivity_in_r²SCAN_principal_values": [12.8, 101.4, 108.6], "r²SCAN+rVV10": {"moments_and_shares": "within VASP's atomic spheres", "nearest_atoms_of_the_replaced_atom_Å": {"Se": [2.6, 2.8, 2.81, 2.99, 3.01]}, "by_charge": {"+1": {"nearest_atoms_Å": {"Se": [2.75, 2.78, 2.8, 2.8, 2.82, 2.86, 2.94]}, "guest_off_its_site_Å": 0.47, "largest_move_of_a_host_atom_Å": 0.35, "the_cell's_moment_μB": 0, "highest_filled_orbital": {"eV": -0.1, "percent_on_the_guest": 2}, "lowest_empty_orbital": {"eV": 1.29, "percent_on_the_guest": 15}}, "-1": {"nearest_atoms_Å": {"Se": [2.75, 2.78, 2.8, 2.8, 2.81, 2.83, 2.85]}, "guest_off_its_site_Å": 0.43, "largest_move_of_a_host_atom_Å": 0.55, "the_cell's_moment_μB": 0, "highest_filled_orbital": {"eV": 0.22, "percent_on_the_guest": 2}, "lowest_empty_orbital": {"eV": 1.28, "percent_on_the_guest": 5}}}}, "HSE06": {"moments_and_shares": "Hirshfeld's and Voronoi's, in our DFT code", "nearest_atoms_of_the_replaced_atom_Å": {"Se": [2.58, 2.79, 2.8, 2.97, 2.99]}, "by_charge": {"+1": {"nearest_atoms_Å": {"Se": [2.72, 2.76, 2.77, 2.78, 2.8, 2.86, 2.95]}, "guest_off_its_site_Å": 0.46, "largest_move_of_a_host_atom_Å": 0.37, "the_cell's_moment_μB": 0, "highest_filled_orbital": {"eV": -0.09, "percent_on_the_guest": 1}, "lowest_empty_orbital": {"eV": 1.74, "percent_on_the_guest": 10}}, "-1": {"nearest_atoms_Å": {"Se": [2.73, 2.75, 2.78, 2.79, 2.79, 2.81, 2.83]}, "guest_off_its_site_Å": 0.45, "largest_move_of_a_host_atom_Å": 0.56, "the_cell's_moment_μB": 0, "highest_filled_orbital": {"eV": 0.23, "percent_on_the_guest": 2}, "lowest_empty_orbital": {"eV": 1.69, "percent_on_the_guest": 3}}}}, "DD-RSH-CAM": {"moments_and_shares": "Hirshfeld's and Voronoi's, in our DFT code", "nearest_atoms_of_the_replaced_atom_Å": {"Se": [2.58, 2.79, 2.8, 2.98, 3.0]}, "by_charge": {"+1": {"nearest_atoms_Å": {"Se": [2.72, 2.76, 2.78, 2.78, 2.8, 2.86, 2.95]}, "guest_off_its_site_Å": 0.46, "largest_move_of_a_host_atom_Å": 0.37, "the_cell's_moment_μB": 0, "highest_filled_orbital": {"eV": -0.1, "percent_on_the_guest": 1}, "lowest_empty_orbital": {"eV": 1.64, "percent_on_the_guest": 9}}, "-1": {"nearest_atoms_Å": {"Se": [2.73, 2.76, 2.78, 2.78, 2.79, 2.81, 2.83]}, "guest_off_its_site_Å": 0.45, "largest_move_of_a_host_atom_Å": 0.55, "the_cell's_moment_μB": 0, "highest_filled_orbital": {"eV": 0.24, "percent_on_the_guest": 2}, "lowest_empty_orbital": {"eV": 1.6, "percent_on_the_guest": 3}}}}}, "structure": {"host": {"relaxed_in": "r²SCAN+rVV10", "relaxed_by": "our DFT code", "cell": {"a": 12.011, "b": 3.989, "c": 11.609}, "sites": [["Sb", "4c", 0.0304, 0.25, 0.171], ["Sb", "4c", 0.3552, 0.25, 0.9615], ["Se", "4c", 0.0531, 0.25, 0.6286], ["Se", "4c", 0.2104, 0.25, 0.3061], ["Se", "4c", 0.3721, 0.25, 0.5542]], "starting_structure": "a measured one from the Crystallography Open Database"}, "defect_in_r²SCAN+rVV10": {"supercell_vectors_Å": [[0.0, 0.0, -11.609], [0.0, -11.966, 0.0], [-12.011, 0.0, 0.0]], "the_16_nearest_atoms_from_the_guest_by_charge_Å": {"+1": [["Se", 2.47, 0.02, -1.21], ["Se", -0.46, -1.89, -1.99], ["Se", -0.46, 1.91, -2.0], ["Se", 1.32, -1.89, 1.59], ["Se", 1.33, 1.92, 1.58], ["Se", -2.16, 1.75, 0.69], ["Se", -2.2, -1.82, 0.71], ["Se", -1.35, 0.0, 3.76], ["Sb", 0.32, 3.99, -0.27], ["Sb", 0.32, -4.0, -0.28], ["Sb", -3.49, -0.01, 2.19], ["Sb", 3.73, -1.89, 0.53], ["Sb", 3.74, 1.94, 0.51], ["Sb", 1.71, 1.96, -3.55], ["Sb", 1.71, -1.96, -3.56], ["Sb", 2.49, 0.04, 4.05]], "-1": [["Se", -1.99, 1.77, 0.71], ["Se", -2.0, -1.77, 0.76], ["Se", -0.39, -1.91, -2.01], ["Se", 2.53, 0.01, -1.2], ["Se", -0.39, 1.92, -2.01], ["Se", 1.37, -1.9, 1.59], ["Se", 1.38, 1.93, 1.58], ["Sb", -3.37, 0.02, 2.06], ["Sb", 0.4, -3.98, -0.31], ["Sb", 0.4, 3.98, -0.3], ["Se", -1.36, 0.07, 3.88], ["Sb", 3.79, -1.89, 0.55], ["Sb", 3.8, 1.91, 0.51], ["Sb", 1.78, 1.95, -3.55], ["Sb", 1.79, -1.97, -3.55], ["Sb", 2.48, 0.04, 4.06]]}}}, "notes": {"on all the methods": ["Charges from +1 to −1 were calculated, in a supercell of 60 atoms whose images lie 11.6 Å apart. There, at one mean-value k-point, away from Γ, VASP relaxed 59 defect structures with PBEsol, and then, with r²SCAN+rVV10, the best at each charge that the defect held. A relaxation stops, often at its first step in the second functional, once it is predicted to gain under 4 meV more in the first or 8 meV in the second (16 after its first step), and that gain is counted. One that runs out of steps may have up to 50 meV left. The size correction (after Kumagai and Oba) uses a static permittivity of 13 to 109 by axis. Of the structures in PBEsol, 24 began from random distortions on the reported site, at charges of +1 and −1, and five of these came to no usable end. Where PBEsol left other forms near the best there, the lowest few were relaxed in r²SCAN+rVV10 too. That stage found no clearly lower state that is counted. Each of two sites of Sb had its own search through the charges. The numbers here are for the site Sb2, on which the defect costs least in r²SCAN+rVV10, to within 0.05 eV, at a charge of −1.", "The levels on the other site are only for information, and are from r²SCAN+rVV10's energies in the first supercell, counted from HSE06's valence-band top. On Sb1 it costs 0.01 eV more in mid-gap, and has (+1/−1) at 1.18 eV.", "Only the nearest neighbours are listed, so longer bonds may be left out.", "An element's sites are numbered in the order in which the structure lists them.", "Every value leaves out spin–orbit coupling, which in r²SCAN+rVV10 narrows the host's gap by 0.09 eV (8%).", "The host was relaxed with its symmetry kept. On a coarser k-mesh that both codes took, VASP's gap with the supercell's PAW files differs from our DFT code's in HSE06 by −0.030 eV (−2.1%), and in DD-RSH-CAM by −0.054 eV (−4.0%). The conduction-band bottom is set by our DFT code's gap, so depths below it from VASP's cells would change by as much against VASP's own.", "DD-RSH-CAM's share of exact exchange comes from the electronic permittivity in r²SCAN, and wasn't made self-consistent. Fitted to the screening in the random-phase approximation on r²SCAN's bands, its inverse range is 1.19 Å⁻¹.", "The search can still miss a lower structure. In 91 settled defects of a random sample, twelve further random starting structures at each charge that they held lowered the least energy at some Fermi level by over 0.1 eV in 11, in r²SCAN's first supercell. The median of those falls was 0.4 eV (17% of the gap), and the largest 1.9 eV. Counting unstable charges too, 27 of 424 states fell by over 0.1 eV. This record's values include no such further random structures.", "To scale any error here, 0.1 eV is 7.1% of this crystal's gap in HSE06. The tests and other runs of ours that the methods' notes cite mostly used earlier builds of the programs."], "on r²SCAN+rVV10": ["Aligned by the mean electrostatic potential, HSE06's valence-band top lies 0.21 eV below r²SCAN+rVV10's, and its conduction-band bottom 0.12 eV above r²SCAN+rVV10's, whose gap is 1.09 eV with the supercell's settings. Unless it is said below, a deep level stays put while those edges move, so its depth changes by that edge's shift.", "With r²SCAN+rVV10, VASP also relaxed the states that are stable or nearly so in a larger supercell, of 120 atoms whose images lie 16.7 Å apart, and corrected them likewise. That changed their energies by +0.01 eV at +1 and +0.13 eV at −1. In that cell they and the perfect crystal were last relaxed with four k-points in place of one, which by itself changed their energies by up to 0.01 eV. The results include those changes, while the structures are the first cell's. Any other charge takes the change of the nearest one that was repeated. Counting from the valence-band top, the first cell alone gave (+1/−1) at 1.05 eV.", "The level (+1/−1) takes more than one electron at once (negative U), and there the charge 0 lies 0.30 eV higher by a hydrogen-like estimate.", "At a charge of +1, it has 7 Se at 2.75 to 2.94 Å, where Sb had 5 Se at 2.60 to 2.99 Å, and lies 0.5 Å off the site. At a charge of −1, it has 7 Se at 2.75 to 2.85 Å, where Sb had 5 Se at 2.60 to 2.99 Å, and lies 0.4 Å off the site.", "Where Zr has a partly filled d or f shell, its levels are less sure, since r²SCAN misplaces such a shell.", "With the Fermi level less than 0.05 eV above the valence-band top its energy is below zero, so it would form until it had pushed the Fermi level back.", "The chemical potentials rest on energies at 0 K in r²SCAN+rVV10, by our DFT code, of the elements, the host and any competing phases, each relaxed within its symmetry and searched for lower magnetic states in small cells. Those phases were picked from lists of known and predicted crystals by earlier calculations and learned potentials' estimates, so one may have been missed. Unmeasured cells that seem to be only the host with a little of the guest weren't counted."], "on HSE06": ["Our DFT code then relaxed the perfect cell and two of the defect's structures in HSE06, on the same lattice but without dispersion forces. The perfect cell's atoms moved by up to 0.03 Å, which gained 0.14 eV, and the defect's structures were given the same moves beforehand. The valence-band top and the gap of 1.44 eV are HSE06's by our DFT code for the crystal's own cell, whose atoms were relaxed likewise, but on a k-mesh and with its symmetry kept. That widened the gap by 0.03 eV.", "At each structure's end our DFT code searched for a lower electronic state, with the net spin free. The atoms were held in that search, so it can miss a state that is lower only once they have moved. For the states that count it found none more than 0.03 eV lower.", "With r²SCAN+rVV10, VASP also relaxed the states that are stable or nearly so in a larger supercell, of 120 atoms whose images lie 16.7 Å apart, and corrected them likewise. That changed their energies by +0.01 eV at +1 and +0.13 eV at −1. In that cell they and the perfect crystal were last relaxed with four k-points in place of one, which by itself changed their energies by up to 0.01 eV. HSE06 wasn't run in that cell, and its energies at those charges are given the same changes. Any other charge takes the change of the nearest one that was repeated.", "As the Fermi level rises through the gap, the defect's charge goes from +1 to −1. (+1/−1) lies 1.16 eV above the valence-band top and 0.29 eV below the conduction-band bottom. It takes more than one electron at once (negative U), and there the charge 0 lies 0.28 eV higher by a hydrogen-like estimate.", "Counting from the valence-band top, the study from r²SCAN+rVV10's energies, in HSE06's gap of 1.41 eV on r²SCAN's structure, has (+1/−1) at 1.11 eV.", "At a charge of +1, it has 7 Se at 2.72 to 2.95 Å, where Sb had 5 Se at 2.57 to 2.98 Å, and lies 0.5 Å off the site. At a charge of −1, it has 7 Se at 2.73 to 2.83 Å, where Sb had 5 Se at 2.57 to 2.98 Å, and lies 0.4 Å off the site.", "The defect's own relaxation in HSE06 gained 0.03 eV at +1 and 0.03 eV at −1.", "Where Zr has a partly filled d or f shell, its levels are less sure, since its starting structures and spins come from semilocal functionals, and a hybrid too can misplace such a shell."], "on DD-RSH-CAM": ["Our DFT code then relaxed the perfect cell and two of the defect's structures in DD-RSH-CAM, on the same lattice but without dispersion forces. The perfect cell's atoms moved by up to 0.03 Å, which gained 0.07 eV, and the defect's structures were given the same moves beforehand. The valence-band top and the gap of 1.37 eV are DD-RSH-CAM's by our DFT code for the crystal's own cell, whose atoms were relaxed likewise, but on a k-mesh and with its symmetry kept. That widened the gap by 0.02 eV. DD-RSH-CAM's share of exact exchange falls from 100% at short range to 7% at long range, which is the inverse of the crystal's electronic permittivity, and is half way between at 0.4 Å.", "At each structure's end our DFT code searched for a lower electronic state, with the net spin free. The atoms were held in that search, so it can miss a state that is lower only once they have moved. For the states that count it found none more than 0.03 eV lower.", "With r²SCAN+rVV10, VASP also relaxed the states that are stable or nearly so in a larger supercell, of 120 atoms whose images lie 16.7 Å apart, and corrected them likewise. That changed their energies by +0.01 eV at +1 and +0.13 eV at −1. In that cell they and the perfect crystal were last relaxed with four k-points in place of one, which by itself changed their energies by up to 0.01 eV. DD-RSH-CAM wasn't run in that cell, and its energies at those charges are given the same changes. Any other charge takes the change of the nearest one that was repeated.", "As the Fermi level rises through the gap, the defect's charge goes from +1 to −1. (+1/−1) lies 1.11 eV above the valence-band top and 0.26 eV below the conduction-band bottom. It takes more than one electron at once (negative U), and there the charge 0 lies 0.26 eV higher by a hydrogen-like estimate.", "Counting from the valence-band top, the study from r²SCAN+rVV10's energies, in HSE06's gap of 1.4 eV, has (+1/−1) at 1.11 eV. That puts (+1/−1) 0.30 eV below HSE06's conduction-band bottom.", "At a charge of +1, it has 7 Se at 2.72 to 2.95 Å, where Sb had 5 Se at 2.57 to 2.98 Å, and lies 0.5 Å off the site. At a charge of −1, it has 7 Se at 2.73 to 2.83 Å, where Sb had 5 Se at 2.57 to 2.98 Å, and lies 0.4 Å off the site.", "The defect's own relaxation in DD-RSH-CAM gained 0.02 eV at +1 and 0.02 eV at −1.", "Where Zr has a partly filled d or f shell, its levels are less sure, since its starting structures and spins come from semilocal functionals, and a hybrid too can misplace such a shell."]}, "run_times": ["HSE06 single point, with a search for lower states, in our DFT code (60 atoms): 223 s on 8 vCPUs (AMD EPYC).", "HSE06 relaxation, with a search for lower states, in our DFT code, 3 runs (60 atoms): 258 to 652 s each on 8 vCPUs (AMD EPYC, Intel Xeon).", "HSE06 band edges of the host in our DFT code (20 atoms): 21 s on 16 vCPUs (AMD EPYC).", "HSE06 relaxation of the host's own cell in our DFT code (20 atoms): 90 s on 8 vCPUs (AMD EPYC).", "HSE06 band edges of the host in our DFT code (20 atoms): 42 s on 8 vCPUs (Intel Xeon).", "DD-RSH-CAM single point, with a search for lower states, in our DFT code (60 atoms): 271 s on 8 vCPUs (AMD EPYC).", "DD-RSH-CAM relaxation, with a search for lower states, in our DFT code, 3 runs (60 atoms): 269 to 1,097 s each on 8 vCPUs (AMD EPYC, Intel Xeon).", "DD-RSH-CAM band edges of the host in our DFT code (20 atoms): 33 s on 16 vCPUs (AMD EPYC).", "DD-RSH-CAM relaxation of the host's own cell in our DFT code (20 atoms): 147 s on 8 vCPUs (AMD EPYC).", "DD-RSH-CAM band edges of the host in our DFT code (20 atoms): 92 s on 8 vCPUs (AMD EPYC).", "HSE06 single point of a reference in our DFT code, 2 runs (2 atoms): 18 s each on 8 vCPUs (AMD EPYC).", "r²SCAN+rVV10 single point, with a search for lower states, in our DFT code, 3 runs (60 atoms): 104 to 123 s each on 8 vCPUs (AMD EPYC, Intel Xeon).", "r²SCAN+rVV10 single point of a reference in our DFT code, 2 runs (2 atoms): 10 to 15 s each on 8 vCPUs (AMD EPYC, Intel Xeon)."]}